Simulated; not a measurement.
{"material": "amorphous Zr₃₅La₁₃Te₅₂ oxide", "family": "optical oxide films and glasses", "design": {"base": "Te", "second": "Zr", "second_percent": 35, "third": "La", "third_percent": 13, "fourth": null, "fourth_percent": 0}, "nominal_atomic_percent": {"La": 4.43, "O": 65.93, "Te": 17.72, "Zr": 11.93}, "method": "One cell of this glass, which learned potentials quenched from the melt and DFT then relaxed. One cell's values scatter about the glass's. Springs kept the hot anions from pairing. So fast a quench leaves more disorder than a real glass has, and the composition may really crystallise or unmix. VASP then calculated the cells in r²SCAN+rVV10 at one k-point, without spin. A cell counts as relaxed if no force is over 0.15 eV/Å. A learned potential proposes how the ions follow a strain or a field, and directions in which it slides are pinned. That can leave one cell's modulus a fifth too high. The moduli are Voigt's averages, an upper bound. Neighbours are counted within 1.32 times the cation's usual distance to its three nearest anions, and their means are over the cations. The mean bond length averages each kind of bond's median. The formation energy is from the elements' crystals and molecules, whose runs had their own cutoff and k-meshes, with no correction. The electrons' responses are plain r²SCAN's. The spectrum is of independent electrons on a finer mesh, with the empty bands raised by HSE06's shift. Tauc's line is fitted where α is 30,000 to 200,000 per cm, and no gap is given where it ends well below the cells' lowest transitions. The index is at 633 nm, from ε∞ in a finite field, with that spectrum's dispersion.", "check_against_measurements": {"summary": "Against measurements on dense films and bulk glasses of oxides and oxynitrides, this method's mean error, and its root-mean-square error in a change, were: density 1% low and 5% (45 cases); Young's modulus 18% low and 21% (29 cases); index 1% high and 3% (34 cases); dielectric constant κ 3% low and 37% (76 cases); Tauc gap 13% low and 23% (31 cases, and 1 with no value). Over amorphous materials of all sorts, they were 1% high and 2% for 50 bond lengths, and 1% high and 13% for 53 coordination numbers. No formation energy or thermal conductivity was compared.", "properties": {"density": {"bar": "met", "least_change_taken_as_resolved": "12%"}, "Young's modulus": {"bar": "missed, with an error in a change of 21% (23% among films), against a bar of 11% and 64% for predicting no change", "least_change_taken_as_resolved": "26%"}, "refractive index": {"bar": "missed, with an error in a change of 4.1% among films, against a bar of 3.5% and 19% for predicting no change", "least_change_taken_as_resolved": "7%"}, "dielectric constant κ": {"bar": "missed, with an error in a change of 37% (45% among films), against a bar of 15% and 90% for predicting no change", "least_change_taken_as_resolved": "57%"}, "Tauc gap": {"bar": "missed, with an error in a change of 23%, against a bar of 9% and 39% for predicting no change", "least_change_taken_as_resolved": "26%"}, "mean bond length": {"bar": "missed, with an error in a change of 2.7% among films, against a bar of 2% and 22% for predicting no change", "least_change_taken_as_resolved": "4%"}, "mean coordination number": {"bar": "missed, with an error in a change of 13% (15% among films), against a bar of 10% and 69% for predicting no change", "least_change_taken_as_resolved": "17%"}}}, "known_limit": "In the comparison with measurements, five of nine films with much La or Zr had a calculated κ of 1.6 to 1.8 times the measured one, though two of LaLuO₃ had a third too little. So a rise in κ that comes from adding either may not be real.", "atoms_in_the_cell": {"La": 4, "O": 66, "Te": 18, "Zr": 12}, "density_g_per_cm3": 5.529, "youngs_modulus_gpa": 56.565, "mean_coordination": 5.118, "mean_bond_length_angstrom": 2.105, "formation_energy_ev_per_atom": -2.325, "static_dielectric_constant": 20.711, "refractive_index": 2.13, "tauc_gap_ev": 3.837, "bulk_modulus_gpa": 55.381, "shear_modulus_gpa": 21.269, "electronic_dielectric_constant": 4.324, "hse06_gap_between_levels_at_gamma_ev": 3.813, "failures": [], "structure_from_the_learned_potential": {"cubic_cell_side_angstrom": 11.413, "positions_angstrom": {"La": [[3.579, 7.82, 7.272], [3.158, 4.134, 6.172], [9.581, 10.371, 4.528], [7.049, 2.459, 6.163]], "O": [[3.557, 10.804, 3.37], [10.054, 5.371, 9.315], [1.523, 9.673, 7.41], [0.109, 3.019, 8.547], [11.163, 7.965, 9.017], [3.161, 6.301, 5.053], [7.503, 9.23, 6.532], [8.33, 6.987, 8.039], [3.41, 10.319, 0.698], [4.697, 4.11, 0.111], [4.96, 9.553, 6.009], [6.242, 9.224, 0.877], [5.025, 7.843, 3.68], [9.928, 0.824, 7.607], [10.858, 7.496, 3.817], [7.838, 11.223, 11.237], [7.641, 3.336, 3.962], [7.865, 10.363, 8.733], [1.622, 6.19, 2.762], [10.874, 3.759, 0.06], [9.606, 3.316, 6.556], [2.715, 8.98, 5.235], [7.497, 4.451, 7.879], [1.798, 4.053, 11.003], [5.385, 9.172, 8.568], [5.211, 0.709, 5.071], [7.072, 6.077, 10.474], [4.563, 6.817, 9.48], [2.56, 1.863, 6.84], [10.278, 10.342, 9.354], [8.305, 10.913, 2.535], [10.27, 9.193, 6.63], [0.844, 9.911, 11.392], [7.516, 1.626, 8.392], [2.967, 2.686, 9.469], [10.656, 1.418, 4.371], [10.474, 1.307, 10.713], [0.076, 5.828, 7.245], [7.883, 0.472, 5.112], [1.215, 3.467, 5.029], [2.744, 6.38, 11.245], [7.082, 6.091, 4.453], [5.28, 2.779, 2.584], [5.278, 4.007, 5.076], [1.64, 1.236, 0.609], [8.424, 4.589, 1.139], [8.335, 8.228, 4.145], [8.11, 7.322, 1.527], [10.215, 9.175, 1.864], [8.721, 8.412, 10.623], [6.233, 9.98, 3.731], [8.3, 2.712, 10.518], [3.254, 8.068, 2.047], [5.091, 2.296, 7.771], [2.712, 3.817, 2.155], [5.259, 4.518, 8.972], [2.764, 5.458, 8.067], [11.334, 3.55, 2.587], [5.509, 0.148, 1.523], [2.543, 8.602, 9.54], [1.461, 0.502, 9.265], [5.703, 6.951, 6.736], [11.183, 6.527, 1.081], [9.465, 6.13, 5.583], [5.627, 1.581, 10.643], [0.46, 10.185, 4.68]], "Te": [[3.996, 2.742, 1.202], [0.311, 7.98, 2.199], [6.782, 0.416, 3.492], [3.534, 6.478, 3.186], [0.77, 2.242, 3.685], [11.072, 2.127, 6.904], [0.772, 8.771, 5.87], [3.512, 1.28, 8.32], [6.208, 4.407, 3.456], [3.746, 7.935, 10.83], [8.716, 6.421, 11.338], [9.289, 2.943, 0.739], [6.321, 10.393, 7.505], [1.719, 10.902, 1.304], [5.907, 11.112, 11.148], [0.356, 6.14, 9.062], [3.656, 10.868, 5.253], [9.013, 6.462, 3.804]], "Zr": [[8.358, 9.361, 1.021], [6.466, 6.173, 8.502], [9.219, 8.827, 8.33], [3.456, 4.84, 9.891], [0.992, 4.765, 1.328], [0.817, 10.004, 9.339], [9.013, 0.65, 9.482], [6.457, 8.024, 5.099], [9.392, 5.227, 7.327], [4.767, 9.495, 2.309], [6.486, 2.96, 9.452], [0.818, 2.266, 10.303]]}}, "structure_relaxed_by_dft": {"cubic_cell_side_angstrom": 11.454, "positions_angstrom": {"La": [[3.6, 7.886, 7.295], [3.067, 4.24, 6.14], [9.567, 10.363, 4.645], [7.012, 2.432, 6.191]], "O": [[3.601, 10.853, 3.421], [10.035, 5.393, 9.339], [1.5, 9.698, 7.434], [0.128, 3.009, 8.572], [11.234, 7.955, 9.077], [3.121, 6.392, 5.022], [7.537, 9.292, 6.484], [8.341, 7.01, 8.039], [3.448, 10.402, 0.744], [4.639, 4.167, 0.166], [4.972, 9.616, 6.052], [6.251, 9.298, 0.862], [5.056, 7.879, 3.683], [10.018, 0.804, 7.645], [10.865, 7.495, 3.776], [7.864, 11.244, 11.246], [7.61, 3.372, 4.031], [7.948, 10.363, 8.723], [1.638, 6.21, 2.723], [10.909, 3.746, 0.055], [9.635, 3.292, 6.637], [2.721, 9.071, 5.283], [7.502, 4.469, 7.894], [1.784, 4.097, 11.024], [5.531, 9.082, 8.58], [5.255, 0.72, 5.116], [7.097, 6.116, 10.509], [4.582, 6.849, 9.504], [2.613, 1.974, 6.899], [10.349, 10.358, 9.407], [8.355, 10.908, 2.563], [10.33, 9.154, 6.687], [0.93, 9.92, 11.426], [7.572, 1.6, 8.422], [3.008, 2.697, 9.545], [10.661, 1.446, 4.412], [10.517, 1.313, 10.738], [0.05, 5.814, 7.291], [7.915, 0.489, 5.11], [1.172, 3.469, 5.01], [2.741, 6.461, 11.234], [7.104, 6.107, 4.497], [5.262, 2.826, 2.606], [5.227, 4.055, 5.093], [1.639, 1.216, 0.591], [8.45, 4.582, 1.123], [8.372, 8.221, 4.188], [8.084, 7.352, 1.496], [10.238, 9.15, 1.785], [8.772, 8.406, 10.638], [6.261, 10.044, 3.753], [8.366, 2.747, 10.526], [3.254, 8.133, 2.095], [5.15, 2.293, 7.859], [2.663, 3.776, 2.152], [5.299, 4.54, 9.055], [2.78, 5.494, 8.101], [11.33, 3.562, 2.593], [5.571, 0.171, 1.537], [2.622, 8.689, 9.538], [1.497, 0.515, 9.29], [5.698, 6.965, 6.744], [11.219, 6.526, 1.051], [9.508, 6.083, 5.569], [5.711, 1.625, 10.731], [0.417, 10.226, 4.726]], "Te": [[3.998, 2.76, 1.222], [0.276, 7.984, 2.166], [6.859, 0.406, 3.474], [3.523, 6.528, 3.169], [0.711, 2.246, 3.677], [11.114, 2.129, 6.935], [0.797, 8.812, 5.879], [3.538, 1.327, 8.358], [6.194, 4.441, 3.5], [3.783, 7.977, 10.833], [8.726, 6.432, 11.388], [9.311, 2.948, 0.719], [6.384, 10.383, 7.548], [1.739, 10.939, 1.311], [5.928, 11.187, 11.203], [0.317, 6.114, 9.114], [3.703, 10.957, 5.294], [9.03, 6.464, 3.818]], "Zr": [[8.371, 9.388, 0.988], [6.477, 6.212, 8.536], [9.304, 8.803, 8.406], [3.476, 4.869, 9.933], [0.971, 4.764, 1.321], [0.858, 10.059, 9.373], [9.071, 0.627, 9.502], [6.476, 8.035, 5.118], [9.402, 5.225, 7.344], [4.795, 9.544, 2.338], [6.55, 2.97, 9.476], [0.827, 2.275, 10.347]]}}, "run_times": ["melt and quench on the learned potential PET-MAD-S 1.6 (with VASP's single points, to correct its pressure), 6 runs (100 to 102 atoms): 8,933 to 12,044 s each on 4 vCPUs (AMD EPYC).", "r²SCAN+rVV10 relaxation in VASP, 6 runs (100 to 102 atoms): 805 to 3,551 s each on 16 vCPUs (AMD EPYC, Intel Xeon).", "r²SCAN response to a field in VASP, 4 runs (100 to 102 atoms): 2,483 to 4,905 s each on 16 vCPUs (AMD EPYC).", "r²SCAN+rVV10 force constants in VASP, 4 runs (100 to 102 atoms): 593 to 1,032 s each on 16 vCPUs (AMD EPYC, Intel Xeon).", "r²SCAN+rVV10 elastic constants in VASP, 6 runs (100 to 102 atoms): 887 to 2,652 s each on 16 vCPUs (AMD EPYC, Intel Xeon).", "HSE06 levels in VASP, 4 runs (100 to 102 atoms): 244 to 577 s each on 16 vCPUs (AMD EPYC, Intel Xeon).", "r²SCAN optical spectrum in VASP, 4 runs (100 to 102 atoms): 713 to 2,028 s each on 16 vCPUs (AMD EPYC, Intel Xeon)."]}